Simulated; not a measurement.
{"formula": "Y8CN3S3", "space_group": "R-3m", "property": "electric field gradients and quadrupole couplings", "method": {"name": "r²SCAN", "program": "dft", "known_error": "In our tests on 74 crystals, 83 quadrupole couplings of various elements lay typically 10% from the measured ones, and within 25% four times in five, though small ones can be far off."}, "notes": ["The gradients are for atoms at rest. Vzz is the tensor's principal value of largest size. A coupling is the size of eQVzz/h, for the isotope's tabulated quadrupole moment Q (Stone, IAEA, INDC(NDS)-0833, 2021). A site's number counts its element's sites in the structure's order."], "caution": "Some of these results are doubtful; see the notes after them.", "structure": {"cell": {"a": 7.245, "c": 18.627}, "sites": [["Y", "6c", 0, 0, 0.2642], ["Y", "18h", 0.1655, 0.8345, 0.5954], ["C", "3a", 0, 0, 0], ["N", "9e", 0.5, 0, 0], ["S", "9d", 0.5, 0, 0.5]], "relaxed_in": "r²SCAN", "starting_structure": "a calculated one from the Alexandria database"}, "values": {"sites": {"Y1": {"Vzz_1e21_V_per_m2": 0.4, "asymmetry": 0.0}, "Y2": {"Vzz_1e21_V_per_m2": -1.48, "asymmetry": 0.93}, "C": {"Vzz_1e21_V_per_m2": 0.22, "asymmetry": 0.0}, "N": {"Vzz_1e21_V_per_m2": -0.35, "asymmetry": 0.61, "Vzz_axis": "at right angles to c", "isotope": "14N", "quadrupole_coupling_size_MHz": 0.171, "highest_NQR_line_MHz": 0.155}, "S": {"Vzz_1e21_V_per_m2": -1.55, "asymmetry": 0.45, "isotope": "33S", "quadrupole_coupling_size_MHz": 2.6, "highest_NQR_line_MHz": 1.34}}}, "ground_state": {"method": "r²SCAN", "program": "dft", "energy_above_hull_meV_per_atom": 26, "magnetic_order": "none"}, "notes_on_the_results": {"notes": ["By Löwdin's projections, N's p orbital along the axis of Vzz holds 1.42 electrons, and the two across it 1.42 each on average. These counts move charge from anions to cations, so they compare only between sites with like neighbours, and to about 0.03 electron. In our tests an imbalance of under 0.2 electron followed the gradient poorly.", "At Y1, Y2, C and S, a coarser mesh of k-points may change the gradient by up to a quarter, or by 0.04 × 10²¹ V/m² where it is small.", "Where the asymmetry is near 1, Vzz's sign and axis say little."]}, "run_times": {"this_property": ["r²SCAN single point with electric field gradients, 2 runs (15 atoms): 8 s (7×7×7 k-mesh) and 9 s (9×9×9 k-mesh) on 16 vCPUs (AMD EPYC).", "r²SCAN single point (15 atoms, 7×7×7 k-mesh): 10 s on 16 vCPUs (AMD EPYC).", "Together these used 7.2 vCPU-minutes."]}}